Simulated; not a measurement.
{"material": "amorphous Ge₂₈As₁₀Si₁₀Se₅₂", "nominal_atomic_percent": {"As": 10.0, "Ge": 28.0, "Se": 52.0, "Si": 10.0}, "how_its_cells_were_made": "A learned potential (a NEP) cooled 6 melts of about 100 atoms (starting temperature 1200 K) at 0.7 K/ps, under 0.3 GPa, and another, PET-MAD, annealed them. VASP, in r²SCAN+rVV10 without spin, then relaxed each glass's atoms and volume at 0 K. The melts were cooled under a load, which was chosen to bring six trial glasses near their measured densities. So fast a quench leaves more disorder than a real glass has, and the composition may really crystallise or unmix.", "cell": "Number 1 of 6. One cell's values scatter about the glass's.", "atoms_in_the_cell": {"As": 10, "Ge": 28, "Se": 52, "Si": 10}, "structure": {"method": "A learned potential's quench, last relaxed in r²SCAN+rVV10 by our DFT code.", "cubic_cell_side_angstrom": 14.241, "positions_angstrom": {"As": [[9.6, 13.06, 13.71], [11.94, 2.92, 11.28], [12.01, 8.81, 5.63], [1.81, 2.65, 2.26], [13.92, 0.88, 0.23], [10.1, 11.11, 12.26], [9.27, 3.81, 0.2], [2.95, 4.47, 3.57], [7.95, 10.16, 13.03], [1.04, 6.08, 3.67]], "Ge": [[7.58, 13.39, 9.33], [11.04, 5.39, 13.91], [7.42, 10.87, 2.11], [0.54, 4.63, 7.04], [11.64, 0.22, 2.58], [13.87, 1.12, 8.59], [1.29, 5.37, 10.57], [13.98, 1.88, 12.27], [0.06, 5.8, 1.41], [2.45, 3.65, 5.83], [11.52, 0.41, 0.15], [2.96, 0.1, 11.39], [12.58, 5.05, 5.79], [13.02, 9.18, 2.03], [4.4, 12.17, 9.26], [9.59, 13.55, 3.54], [7.16, 10.14, 10.65], [2.47, 11.62, 0.83], [10.72, 2.32, 5.34], [3.77, 5.98, 8.33], [7.03, 5.88, 9.8], [0.26, 12.75, 0.3], [11.67, 11.06, 0.93], [1.83, 0.23, 7.55], [10.43, 2.16, 13.1], [0.95, 9.63, 3.31], [1.68, 4.28, 0.41], [9.56, 12.09, 10.02]], "Se": [[2.53, 7.88, 3.09], [0.38, 9.34, 5.7], [2.48, 9.55, 13.92], [9.67, 0.16, 5.88], [8.93, 0.55, 12.13], [0.95, 3.23, 8.98], [8.12, 8.46, 2.27], [1.68, 3.31, 12.44], [12.8, 12.71, 6.22], [5.16, 7.9, 8.04], [0.42, 0.13, 10.8], [13.9, 10.82, 8.96], [4.48, 4.15, 7.0], [9.55, 11.27, 3.63], [6.13, 1.62, 5.21], [7.9, 0.37, 2.19], [6.38, 3.95, 2.42], [2.38, 11.55, 3.2], [13.89, 7.79, 0.26], [10.49, 7.71, 13.79], [6.85, 6.46, 13.31], [11.36, 13.66, 9.65], [3.83, 5.29, 0.34], [5.79, 6.68, 4.58], [10.21, 10.65, 8.21], [7.77, 1.47, 8.67], [11.4, 3.38, 7.27], [12.68, 1.7, 4.11], [2.34, 1.3, 5.48], [3.7, 1.54, 1.26], [3.73, 5.35, 10.6], [11.91, 7.04, 7.14], [12.26, 4.6, 1.58], [6.81, 12.6, 7.15], [8.66, 7.87, 10.31], [2.35, 12.23, 6.64], [6.02, 12.99, 11.05], [8.61, 4.14, 10.76], [12.01, 7.62, 3.57], [4.96, 9.17, 11.37], [6.06, 2.76, 12.98], [12.29, 5.18, 11.89], [1.51, 6.67, 7.9], [4.56, 12.35, 14.12], [5.69, 10.52, 3.88], [13.19, 12.53, 2.49], [13.28, 11.26, 13.23], [2.54, 11.83, 11.03], [7.88, 5.32, 7.53], [9.26, 3.6, 3.98], [8.12, 8.79, 6.11], [3.79, 0.44, 9.0]], "Si": [[6.76, 7.03, 6.6], [6.89, 8.65, 4.15], [5.01, 3.32, 0.67], [12.03, 11.98, 8.28], [0.29, 11.37, 6.85], [7.51, 2.23, 3.46], [7.44, 0.49, 6.67], [8.54, 7.89, 12.6], [3.89, 10.73, 12.58], [7.71, 4.39, 12.78]]}}, "density": {"method": "The volume that VASP's r²SCAN+rVV10 gave after the learned potential's quench.", "known_error": "It was about 4% under the measured density in 32 chalcogenide glasses and films.", "g_per_cm3": 4.12}, "thermal_conductivity": {"method": "Calculated by the harmonic theory of Allen and Feldman, in r²SCAN+rVV10 without spin, by our plane-wave PAW DFT code. That relaxed the cell's atoms again at its volume, to 0.003 eV/Å, and found its force constants by perturbation theory, at 300 eV and Γ. They were interpolated to 4×4×4 wavevectors, with the long-ranged forces of the Born charges. A mode's diffusivity sums its couplings to the others by the heat flux, and we gave that sum's delta function a Gaussian's standard deviation of 0.45 meV, which is four spacings of the lower half of the modes. The modes have Bose–Einstein statistics, and the structure is frozen at every temperature. Anharmonicity, the long free paths of sound waves, any electrons' heat and a film's interfaces are left out.", "known_error": "It usually reads low, and it failed its check on changes. For about 35 chalcogenide glasses and films at room temperature, it gave a median of about 0.75 of the measured value, and 0.6 to 1.15 for eight in ten. Most bulk selenides read about 0.7, as did Ge₂Sb₂Te₅, the best-measured film, while one laboratory's films and two Te-rich glasses mostly read high. It followed the changes among bulk Ge–Ga–Se glasses, but among like tellurides it did worse than assuming none. Other temperatures are unchecked, and many such glasses soften or crystallise below 600 K.", "at_300_k_w_per_m_k": 0.152, "along_x_y_and_z_at_300_k_w_per_m_k": [0.159, 0.146, 0.151], "by_temperature_w_per_m_k": {"100 K": 0.135, "150 K": 0.144, "200 K": 0.149, "250 K": 0.151, "300 K": 0.152, "400 K": 0.153, "500 K": 0.154, "600 K": 0.154}}, "dielectric_response": {"method": "Perturbation theory in r²SCAN+rVV10 by our DFT code, on one shifted k-point, with the ions' part from the harmonic modes at Γ. One soft mode can dominate that part in a cell.", "known_error": "These weren't checked against measurements, and defect levels in a quenched cell's gap can inflate them. In 99 chalcogenide cells the electronic constant was a median 6% above that of a method in VASP, and the static one 9%.", "electronic_dielectric_constant": 7.31, "static_dielectric_constant": 11.1, "mean_born_charges_e": {"As": 0.15, "Ge": 1.85, "Se": -1.49, "Si": 2.45}}, "run_times": ["r²SCAN+rVV10 relaxation, perturbation theory with a field and Allen–Feldman sums in our DFT code (100 atoms): 991 s on 16 vCPUs (AMD EPYC)."]}